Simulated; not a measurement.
{"material": "amorphous Al₆₂Y₁₅Zr₁₃La₁₀ oxide", "nominal_atomic_percent": {"Al": 24.17, "La": 3.9, "O": 61.01, "Y": 5.85, "Zr": 5.07}, "how_its_cells_were_made": "The learned potential PET-MAD-S 1.6 cooled 6 melts of about 100 atoms (starting temperature 2900 to 3600 K) at 64 to 78 K/ps, with its pressure corrected to DFT's, to 45% of their starting temperature, and then to 300 K in a few ps. VASP, in r²SCAN+rVV10 without spin, then relaxed each glass's atoms and volume at 0 K. Springs kept the hot anions from pairing. So fast a quench leaves more disorder than a real glass has, and the composition may really crystallise or unmix.", "cell": "Number 6 of 6. One cell's values scatter about the glass's.", "atoms_in_the_cell": {"Al": 24, "La": 4, "O": 61, "Y": 6, "Zr": 5}, "structure": {"method": "A learned potential's quench, last relaxed in r²SCAN+rVV10 by our DFT code.", "cubic_cell_side_angstrom": 10.78, "positions_angstrom": {"Al": [[6.29, 9.31, 10.51], [0.22, 0.45, 1.87], [10.37, 4.55, 5.91], [7.91, 5.95, 6.52], [6.32, 8.14, 6.97], [8.98, 8.85, 2.11], [4.15, 0.41, 0.54], [9.71, 6.25, 3.9], [0.05, 1.5, 4.77], [3.69, 5.08, 1.5], [6.53, 7.01, 4.0], [6.24, 9.68, 3.05], [2.38, 6.63, 9.72], [3.8, 9.11, 8.8], [0.99, 9.32, 10.23], [2.82, 0.42, 6.22], [7.65, 6.79, 0.65], [0.75, 2.48, 7.27], [4.63, 3.0, 0.36], [3.56, 2.25, 8.74], [6.71, 4.64, 2.42], [2.37, 5.35, 7.12], [8.8, 4.0, 10.6], [2.53, 10.42, 3.38]], "La": [[5.9, 0.44, 6.39], [9.88, 6.86, 8.96], [7.69, 1.4, 1.68], [5.57, 5.61, 9.21]], "O": [[0.82, 3.18, 3.96], [9.43, 5.37, 7.17], [10.46, 4.47, 10.35], [3.81, 1.03, 7.52], [8.22, 6.85, 4.97], [6.3, 7.56, 10.65], [10.1, 8.34, 6.8], [5.5, 2.61, 5.5], [1.45, 6.22, 8.31], [2.94, 6.11, 5.57], [2.78, 6.03, 2.63], [4.04, 4.84, 7.46], [3.29, 3.36, 1.56], [3.65, 0.21, 4.72], [5.41, 4.66, 1.04], [5.67, 6.99, 5.77], [10.77, 1.06, 8.18], [6.58, 9.93, 1.35], [7.43, 6.35, 2.36], [7.81, 8.93, 3.43], [2.34, 8.71, 3.53], [7.35, 9.29, 6.16], [5.73, 5.4, 3.79], [6.9, 4.56, 6.38], [1.42, 1.38, 6.04], [3.61, 0.2, 2.16], [3.24, 1.61, 10.4], [7.17, 10.1, 9.25], [5.31, 8.32, 3.62], [3.53, 3.76, 4.37], [2.2, 9.55, 6.38], [1.13, 9.96, 1.06], [6.29, 0.45, 3.84], [8.35, 3.95, 1.58], [9.42, 10.5, 1.8], [9.34, 1.91, 3.66], [1.24, 7.59, 10.66], [10.08, 7.99, 3.33], [0.99, 0.51, 3.46], [4.83, 9.05, 7.33], [10.35, 9.36, 9.2], [3.84, 7.38, 9.17], [0.1, 5.5, 2.58], [4.86, 3.28, 9.42], [1.29, 4.14, 6.44], [2.13, 9.67, 8.95], [0.28, 5.99, 5.04], [1.94, 2.94, 8.57], [7.71, 1.48, 6.99], [2.91, 5.28, 10.69], [5.42, 1.61, 1.02], [10.1, 10.68, 5.55], [9.05, 7.83, 0.69], [4.58, 9.87, 10.23], [8.3, 2.37, 10.22], [0.13, 2.14, 1.28], [9.13, 4.54, 4.35], [6.62, 3.02, 3.13], [7.92, 5.49, 10.21], [7.31, 6.99, 7.85], [10.06, 2.77, 6.14]], "Y": [[7.81, 2.81, 5.22], [8.63, 0.8, 8.79], [4.63, 2.0, 3.43], [3.66, 8.15, 5.2], [1.19, 7.56, 2.13], [1.49, 3.31, 10.69]], "Zr": [[1.9, 4.9, 4.16], [9.08, 9.01, 5.21], [0.46, 9.97, 7.37], [10.1, 3.56, 2.65], [4.96, 4.63, 5.6]]}}, "density": {"method": "The volume that VASP's r²SCAN+rVV10 gave after the learned potential's quench.", "known_error": "It was 4% from the measured density (root mean square) in 45 oxide glasses and dense films.", "g_per_cm3": 4.2}, "thermal_conductivity": {"method": "Calculated by the harmonic theory of Allen and Feldman, in r²SCAN+rVV10 without spin, by our plane-wave PAW DFT code. That relaxed the cell's atoms again at its volume, to 0.003 eV/Å, and found its force constants by perturbation theory, at 500 eV and Γ. They were interpolated to 4×4×4 wavevectors, with the long-ranged forces of the Born charges. A mode's diffusivity sums its couplings to the others by the heat flux, and we gave that sum's delta function a Gaussian's standard deviation of 1.3 meV, which is four spacings of the lower half of the modes. The modes have Bose–Einstein statistics, and the structure is frozen at every temperature. Anharmonicity, the long free paths of sound waves, any electrons' heat and a film's interfaces are left out.", "known_error": "It usually reads low, and it failed its check on films. For about 55 bulk oxide glasses at room temperature, it gave a median 0.8 of the measured value, and 0.65 to 1.1 for eight in ten. About a quarter of those were measured as diffusivities, which we multiplied by our own heat capacities. For 19 oxide and nitride films the median was 0.8 too, but that range was 0.5 to 1.6, and it predicted the changes between one laboratory's films no better than assuming none. In–Zn and In–Ga–Zn oxides read 0.45 to 0.75, and no oxide of Hf or Zr could be checked. Other temperatures are nearly unchecked, and the cold values can be much lower still, as Si₃N₄'s was at 100 K.", "at_300_k_w_per_m_k": 0.968, "along_x_y_and_z_at_300_k_w_per_m_k": [0.917, 1.04, 0.947], "by_temperature_w_per_m_k": {"100 K": 0.438, "150 K": 0.637, "200 K": 0.783, "250 K": 0.89, "300 K": 0.968, "400 K": 1.07, "500 K": 1.12, "600 K": 1.16}}, "dielectric_response": {"method": "Perturbation theory in r²SCAN+rVV10 by our DFT code, on a shifted 2×2×2 mesh, with the ions' part from the harmonic modes at Γ. One soft mode can dominate that part in a cell.", "known_error": "These weren't themselves checked against measurements. In 356 oxide cells both constants were a median 2% above those of a method in VASP, whose static constant erred by about 25% against measured oxides. That one was 1.6 to 1.8 times too high for five of nine films with much La or Zr, and only 0.4 to 0.6 of the four highest measured constants, those of Nb₂O₅, SrTa₂O₆, LaLuO₃ and a bismuth borate.", "electronic_dielectric_constant": 3.35, "static_dielectric_constant": 13.2, "mean_born_charges_e": {"Al": 2.75, "La": 4.03, "O": -2.08, "Y": 3.64, "Zr": 4.56}}, "run_times": ["r²SCAN+rVV10 relaxation, perturbation theory with a field and Allen–Feldman sums in our DFT code (100 atoms): 343 s on 16 vCPUs (AMD EPYC)."]}